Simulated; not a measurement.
{"reaction": "Rh(EtCp)(cod) + NH3 → Rh(NH2)(cod) + EtCpH", "what": "Exchange of EtCp in (1,5-cyclooctadiene)(ethylcyclopentadienyl)rhodium with NH3, in the gas", "ligands": {"EtCp": "ethylcyclopentadienyl", "cod": "1,5-cyclooctadiene", "NH2": "amido"}, "about": "Each species is calculated as one uncharged molecule in vacuum, in its lowest form found, whatever its form in a real solid, liquid or vapour. Molecules are chosen to fill series, and some have never been made.", "series": ["Exchange of X in Rh(cod)X with NH3, in the gas"], "method": {"program": "The DFT code, in Gaussian basis sets, with all electrons and scalar relativity (X2C).", "structures": "Shapes, conformers and spins were searched with the learned potential OrbMol-v2. The lowest few of each spin were then relaxed in PBE0-D3(BJ), which also gave the harmonic vibrations. That used x2c-TZVPPall on C and H, and the energies' basis on other atoms.", "energies": "Single points on those structures, each with a search for lower electronic states, in x2c-TZVPPall (quadruple zeta from K on) with added diffuse functions, and with no counterpoise correction. Open shells are unrestricted, and so is a singlet where that lowers it. Each species has the spin that is lowest in ωB97M-V, which is the main method. ωB97M(2) is a double hybrid. Its second-order term can fail badly for a partly filled d shell, above all in the first row.", "CCSD(T)": "On restricted Hartree–Fock orbitals, in x2c-TZVPPall, plus MP2's change on going to x2c-QZVPPall with added diffuse functions. Hf to Hg instead have cc-pwCVTZ-PP and cc-pwCVQZ-PP, with core potentials. The valence is correlated, with any shells just under it, and the rest is frozen. It isn't extrapolated to a complete basis.", "thermal_terms": "An ideal gas at 1 bar, of rigid rotors with PBE0-D3(BJ)'s unscaled harmonic vibrations. The entropy of modes under about 100 cm⁻¹ is damped by Grimme's formula. Only one conformer counts, so entropies and free energies of floppy molecules are rough. All the methods share these terms, and the spin–orbit shift.", "charges_and_bond_orders": "Intrinsic charges and spin populations come from the DFT code's own form of intrinsic atomic orbitals, and bond orders are Wiberg–Mayer indices in similar orbitals.", "spin_orbit_coupling": "Its shift is that of self-consistent two-component PBE0, in a triple-zeta basis with spin–orbit core potentials on heavy atoms. A light degenerate radical has its first-order lowering instead, and a free F, Cl or Br atom has its hydride's shift plus that lowering (an atom's from the DFT code's built-in PBE atom)."}, "check_against_measurements": "This reaction counts as unchecked, as the check had too few cases like it. On 30 measured exchange enthalpies (nearly all the mean, per ligand, of replacing all of a centre's halides, methyls or hydrides with HF or water), ωB97M-V is off by a mean of 5 kJ/mol (11%), and passes the marks that were set beforehand.", "check_of_the_search": "Of 139 random reactions that were searched again, with 2.5 times the effort and other random starts, 0 of 263 species and 2 of 32 saddles came out over 4 kJ/mol lower. The largest fall in a barrier was 41 kJ/mol (13%). The reaction enthalpies moved by a mean of 0.1 kJ/mol (0.04%). That leaves out 1 whose repeat hadn't ended.", "products_less_reactants": {"enthalpy_at_298_K_kJ_per_mol": {"ωB97M-V": 216.2, "PBE0-D3(BJ)": 209.2, "r²SCAN-D4": 201.2, "ωB97M(2)": 242.0, "CCSD(T)": 225.7}, "agreement": "The 5 values agree on its sign. They span 41 kJ/mol, or 19% of ωB97M-V's.", "its_parts_kJ_per_mol": {"ωB97M-V electronic energy": 221.3, "spin–orbit shift": -0.2, "PBE0-D3(BJ) zero-point energy": -2.5, "heating to 298 K": -2.4}, "PBE0-D3(BJ)_entropy_at_298_K_J_per_mol_K": 54, "ωB97M-V_Gibbs_energy_at_1_bar_kJ_per_mol": {"298 K": 200, "500 K": 188, "700 K": 175}, "D3(BJ)_dispersion's_part_of_PBE0's_value_kJ_per_mol": 20.7}, "barrier": {"path": "One step, in the reactant's spin, in which one molecule of the co-reactant binds to the centre, and passes a hydrogen to the leaving ligand's donor atom. No other mechanism was searched, and one may be faster. Any complex of the two reactants isn't calculated here. Where a Lewis acid meets a base such as NH3 or H2O, the barrier from their complex can be higher by 100 kJ/mol or more.", "search": "It's the lowest found in 32 tries with the learned potential OrbMol-v2, refined in PBE0-D3(BJ). It was followed downhill to both sides in PBE0-D3(BJ) too.", "check_against_measurements": "This kind of step is unchecked, as the check had no such case. A check on 9 measured activation energies (of β-hydride elimination from alkyls of B, Al and Ga, and of the decay of SiH4, Si2H6 and GeH4) missed its marks, as only 5 gave a saddle in PBE0. With ωB97M-V added for such saddles, 9 of the same cases give one, and ωB97M-V is off by a mean of 10 kJ/mol (6.3%), and most on Si2H6, whose saddle lies under its products. Its changes between like molecules are 83% off, and too few are clear for a verdict.", "notes": ["In enthalpy the saddle lies below the separate products, so parting those takes more than this barrier."], "from_the_separate_reactants_to_the_saddle_without_tunnelling": {"enthalpy_at_298_K_kJ_per_mol": {"ωB97M-V": 152.9, "PBE0-D3(BJ)": 142.3, "r²SCAN-D4": 125.9, "ωB97M(2)": 164.0, "CCSD(T)": 156.1}, "agreement": "The 5 values agree on its sign. They span 38 kJ/mol, or 25% of ωB97M-V's.", "its_parts_kJ_per_mol": {"ωB97M-V electronic energy": 158.4, "spin–orbit shift": -0.1, "PBE0-D3(BJ) zero-point energy": -1.8, "heating to 298 K": -3.5}, "PBE0-D3(BJ)_entropy_at_298_K_J_per_mol_K": -150, "ωB97M-V_Gibbs_energy_at_1_bar_kJ_per_mol": {"298 K": 198, "500 K": 229, "700 K": 260}, "D3(BJ)_dispersion's_part_of_PBE0's_value_kJ_per_mol": -15.6}, "saddle_in_PBE0-D3(BJ)": {"imaginary_wavenumber_cm⁻¹": 328, "breaking": [{"bond": "N–H", "length_Å": 1.725, "order": 0.18}, {"bond": "Rh–C", "length_Å": 3.349, "order": 0.0}], "forming": [{"bond": "C–H", "length_Å": 1.169, "order": 0.67}, {"bond": "Rh–N", "length_Å": 2.036, "order": 0.58}], "moving_hydrogen's_intrinsic_charge_e": 0.25, "centre's_intrinsic_charge_e": 0.61, "atoms_Å": "Rh 0.000 0.000 0.000; C 2.141 -2.575 0.074; C 0.756 -2.581 -0.411; C -0.332 -3.434 0.143; C -0.543 -3.266 1.643; C 0.680 -1.725 -1.490; C 2.023 -1.254 -1.808; C 2.893 -1.802 -0.933; H 2.553 -3.502 0.467; H -0.088 -4.483 -0.067; H -1.262 -3.222 -0.388; H 0.373 -3.478 2.197; H -1.322 -3.939 2.005; H -0.832 -2.239 1.870; H -0.160 -1.674 -2.169; H 2.263 -0.565 -2.607; H 3.955 -1.602 -0.878; C -1.104 2.275 -1.593; C -1.214 2.781 -0.153; C -0.523 1.851 0.821; C -1.186 0.809 1.498; C -2.632 0.433 1.329; C -3.053 0.353 -0.140; C -1.915 -0.101 -1.023; C -1.060 0.773 -1.682; H -1.918 2.676 -2.212; H -0.177 2.655 -2.031; H -0.765 3.774 -0.085; H -2.259 2.906 0.135; H 0.362 2.254 1.306; H -0.768 0.503 2.454; H -2.773 -0.545 1.795; H -3.277 1.129 1.881; H -3.423 1.320 -0.487; H -3.888 -0.342 -0.240; H -2.007 -1.109 -1.415; H -0.543 0.398 -2.562; N 1.497 -0.221 1.363; H 2.069 -1.792 0.939; H 2.244 0.411 1.080; H 1.256 0.080 2.303"}}, "rates": {"method": "Transition-state theory for this one path, with no tunnelling or recrossing, for a free precursor molecule in 100 Pa of the co-reactant. It's capped where the step or its reverse would outrun the collisions of hard spheres 5 Å across. Where the two bind by over about 90 kJ/mol, most of the precursor can be held as their complex, and reacts more slowly than this. It's the forward rate alone, in the high-pressure limit, so a small molecule at a reactor's pressure can be far slower, and a surface far faster. The rates aren't checked against measurements, and an error of 10 kJ/mol changes one 8-fold at 300 °C. The methods share their entropies, whose error can be tenfold too, and isn't in the spread.", "200 °C": {"log10_of_the_rate_per_s": {"ωB97M-V": -14.8, "PBE0-D3(BJ)": -13.6, "r²SCAN-D4": -12.6, "ωB97M(2)": -17.1, "CCSD(T)": -15.3}, "spread_across_methods_in_powers_of_ten": 4.5, "in_ωB97M-V": {"set_by": "the saddle", "ΔH_kJ_per_mol": 153, "log10_of_the_prefactor_of_exp(−ΔH/RT)_per_s": 2.1}}, "300 °C": {"log10_of_the_rate_per_s": {"ωB97M-V": -11.8, "PBE0-D3(BJ)": -10.8, "r²SCAN-D4": -9.4, "ωB97M(2)": -12.8, "CCSD(T)": -12.1}, "spread_across_methods_in_powers_of_ten": 3.5, "in_ωB97M-V": {"set_by": "the saddle", "ΔH_kJ_per_mol": 154, "log10_of_the_prefactor_of_exp(−ΔH/RT)_per_s": 2.2}}, "400 °C": {"log10_of_the_rate_per_s": {"ωB97M-V": -9.7, "PBE0-D3(BJ)": -8.9, "r²SCAN-D4": -7.6, "ωB97M(2)": -10.6, "CCSD(T)": -9.9}, "spread_across_methods_in_powers_of_ten": 3.0, "in_ωB97M-V": {"set_by": "the saddle", "ΔH_kJ_per_mol": 155, "log10_of_the_prefactor_of_exp(−ΔH/RT)_per_s": 2.3}}}, "species": [{"species": "Rh(EtCp)(cod)", "name": "(1,5-cyclooctadiene)(ethylcyclopentadienyl)rhodium", "formula": "C15H21Rh", "spin": "singlet", "spins_tried": ["singlet", "triplet"], "starts_relaxed": {"by the learned potential": 58, "by DFT, until clearly higher": 6}, "in_PBE0-D3(BJ)": {"bonds_to_the_centre": [{"ligand": "EtCp", "count": 1, "binds": "by 5 of its 5 possible donor atoms", "distances_Å": {"Rh–C": [2.212, 2.215, 2.253, 2.271, 2.283]}, "sum_of_those_bonds'_orders": 1.07, "ligand's_intrinsic_charge_e": -0.38}, {"ligand": "cod", "count": 1, "binds": "by 4 of its 4 possible donor atoms", "distances_Å": {"Rh–C": [2.096, 2.098, 2.105, 2.11]}, "sum_of_those_bonds'_orders": 2.03, "ligand's_intrinsic_charge_e": -0.35}], "angles_degrees": {"EtCp–Rh–cod": [178]}, "centre's_charge_e": {"intrinsic": 0.72, "Bader": 0.48}, "dipole_moment_D": 0.44, "highest_filled_level_eV": -5.37, "orbital_gap_eV": 5.13, "zero_point_energy_kJ_per_mol": 850.2, "entropy_at_298_K_J_per_mol_K": 506, "strongest_harmonic_infrared_bands_[cm⁻¹,km/mol]": [[3003, 140], [3062, 89], [3095, 54], [3128, 89], [3145, 45]], "atoms_Å": "Rh 0.000 0.000 0.000; C 1.252 -1.670 0.895; C 0.539 -2.211 -0.190; C -0.438 -3.340 -0.170; C -1.219 -3.464 1.127; C 0.941 -1.478 -1.356; C 1.945 -0.540 -1.002; C 2.086 -0.612 0.407; H 1.169 -1.974 1.927; H 0.099 -4.275 -0.366; H -1.131 -3.216 -1.008; H -0.556 -3.655 1.973; H -1.933 -4.288 1.076; H -1.764 -2.542 1.335; H 0.573 -1.664 -2.355; H 2.470 0.125 -1.668; H 2.759 -0.019 1.007; C -1.376 2.312 -1.354; C -0.992 2.900 0.001; C -0.094 1.958 0.781; C -0.589 1.034 1.729; C -2.049 0.826 2.044; C -2.889 0.650 0.781; C -2.076 0.034 -0.343; C -1.410 0.804 -1.325; H -2.333 2.718 -1.709; H -0.627 2.606 -2.093; H -0.479 3.854 -0.142; H -1.882 3.128 0.593; H 0.920 2.313 0.937; H 0.083 0.765 2.540; H -2.125 -0.081 2.649; H -2.435 1.642 2.670; H -3.303 1.606 0.452; H -3.750 0.014 0.996; H -2.391 -0.961 -0.645; H -1.283 0.341 -2.301"}}, {"species": "NH3", "name": "ammonia", "formula": "H3N", "smiles": "N", "spin": "singlet"}, {"species": "Rh(NH2)(cod)", "name": "amido(1,5-cyclooctadiene)rhodium", "formula": "C8H14NRh", "spin": "singlet", "spins_tried": ["singlet", "triplet"], "starts_relaxed": {"by the learned potential": 54, "by DFT, until clearly higher": 4}, "in_PBE0-D3(BJ)": {"bonds_to_the_centre": [{"ligand": "NH2", "count": 1, "distances_Å": {"Rh–N": 1.947}, "bond_order": 0.73, "relaxed_force_constant_N_per_m": 271, "ligand's_intrinsic_charge_e": -0.43}, {"ligand": "cod", "count": 1, "binds": "by 4 of its 4 possible donor atoms", "distances_Å": {"Rh–C": [2.034, 2.059, 2.123, 2.145]}, "sum_of_those_bonds'_orders": 2.16, "ligand's_intrinsic_charge_e": -0.2}], "angles_degrees": {"N–Rh–cod": [144]}, "centre's_charge_e": {"intrinsic": 0.63, "Bader": 0.56}, "dipole_moment_D": 1.82, "highest_filled_level_eV": -5.66, "orbital_gap_eV": 4.35, "zero_point_energy_kJ_per_mol": 546.1, "entropy_at_298_K_J_per_mol_K": 413, "strongest_harmonic_infrared_bands_[cm⁻¹,km/mol]": [[578, 49], [594, 61], [3017, 90], [3065, 73], [3102, 61]], "atoms_Å": "Rh 0.000 0.000 0.000; N -0.727 -1.490 1.021; H -0.201 -2.337 1.211; H -1.138 -1.213 1.909; C 2.021 -0.862 -1.938; C 1.608 0.500 -2.515; C 0.404 1.082 -1.808; C 0.511 1.935 -0.710; C 1.799 2.412 -0.088; C 2.751 1.256 0.222; C 1.993 -0.023 0.518; C 1.705 -1.003 -0.473; H 3.087 -1.049 -2.119; H 1.480 -1.653 -2.463; H 1.387 0.387 -3.578; H 2.439 1.206 -2.455; H -0.520 1.109 -2.379; H -0.358 2.559 -0.495; H 1.543 2.920 0.845; H 2.289 3.163 -0.719; H 3.438 1.085 -0.610; H 3.376 1.515 1.079; H 2.080 -0.389 1.538; H 1.625 -2.033 -0.133"}}, {"species": "EtCpH", "name": "1-ethylcyclopentadiene", "formula": "C7H10", "smiles": "CCC1=CC=CC1", "spin": "singlet"}], "run_times": ["search over shapes, conformers and spins, with the learned potential OrbMol-v2, 4 runs (4 to 37 atoms): 11 to 482 s each on 4 vCPUs (AMD EPYC).", "PBE0-D3(BJ) relaxations and vibrations, in the DFT code (37 atoms): 825 s on 16 vCPUs (AMD EPYC).", "single points in four functionals, with PBE0's charges and bond orders, in the DFT code, 2 runs (37 to 41 atoms): 410 to 702 s each on 16 vCPUs (AMD EPYC).", "PBE0-D3(BJ) relaxations and vibrations, in the DFT code (4 atoms): 7 s on 4 vCPUs (AMD EPYC).", "single points in four functionals, with PBE0's charges and bond orders, in the DFT code (4 atoms): 15 s on 4 vCPUs (AMD EPYC).", "PBE0-D3(BJ) relaxations and vibrations, in the DFT code, 2 runs (17 to 24 atoms): 26 to 799 s each on 8 vCPUs (AMD EPYC).", "single points in four functionals, with PBE0's charges and bond orders, in the DFT code, 2 runs (17 to 24 atoms): 40 to 567 s each on 8 vCPUs (AMD EPYC).", "PBE0 single points without and with spin–orbit coupling, in the DFT code, 2 runs (37 to 41 atoms): 24 to 49 s each on 16 vCPUs (AMD EPYC).", "CCSD(T) in a triple-zeta basis, and MP2 in a quadruple-zeta one, in the DFT code, 3 runs (24 to 41 atoms): 32 to 316 s each on one H200.", "PBE0 single points without and with spin–orbit coupling, in the DFT code, 2 runs (4 to 17 atoms): 3 to 6 s each on 4 vCPUs (AMD EPYC).", "CCSD(T) in a triple-zeta basis, and MP2 in a quadruple-zeta one, in the DFT code (4 atoms): 3 s on 4 vCPUs (AMD EPYC).", "PBE0 single points without and with spin–orbit coupling, in the DFT code (24 atoms): 44 s on 8 vCPUs (AMD EPYC).", "CCSD(T) in a triple-zeta basis, and MP2 in a quadruple-zeta one, in the DFT code (17 atoms): 94 s on 16 vCPUs (AMD EPYC).", "search for the saddle point, with the learned potential OrbMol-v2 (41 atoms): 1,904 s on 4 vCPUs (AMD EPYC).", "PBE0-D3(BJ) saddle search and vibrations, in the DFT code (41 atoms): 1,186 s on 16 vCPUs (AMD EPYC)."]}